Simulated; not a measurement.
{"formula": "Ca2Al2O5", "space_group": "Ima2", "property": "vacancy", "of": {"defect": "O vacancy", "site": ["O", "8c", 0.1412, 0.0561, 0.4794], "charge": 0}, "method": {"name": "r²SCAN supercell, relaxed in a fixed cell", "program": "dft", "known_error": "In 25 pure metals the vacancy's energy was 0.3 eV from the measured one on average and up to 1.1 eV off, and O's in twelve oxides 0.8 eV and up to 1.9; no alloy or metallic compound was checked, and of magnetic compounds only two oxides, whose O vacancies were 0.3 and 0.9 eV too high."}, "notes": ["It is in a supercell of 90 atoms that repeats every 11.0 Å.", "In the compound the chemical potential of O is at most its element's, and wherever it is lower, the vacancy costs less by as much.", "Only the neutral defect was calculated, though in a crystal with a gap a charged one may cost less.", "An element's sites are numbered in the order in which the structure lists them.", "The remaining notes are on the crystal's structure and ground state.", "The measured crystal that matches it was made under high pressure, and may be only metastable at normal pressure.", "The gap in r²SCAN is typically 20 to 30% too narrow, by our tests."], "values": {"formation_energy_with_its_atom_put_in_its_element_eV": 6.32, "the_same_with_no_atom_moved_eV": 6.71, "element_as": "O₂ molecules", "change_of_net_moment_muB": 0.0}, "structure": {"cell": {"a": 14.376, "b": 5.403, "c": 5.227}, "sites": [["Ca", "8c", 0.1073, 0.0245, 0], ["Al", "4a", 0, 0, 0.4937], ["Al", "4b", 0.25, 0.5745, 0.043], ["O", "4b", 0.25, 0.6364, 0.3795], ["O", "8c", 0.0103, 0.7477, 0.2448], ["O", "8c", 0.1412, 0.0561, 0.4794]], "relaxed_in": "r²SCAN", "starting_structure": "a measured one from the Crystallography Open Database"}, "ground_state": {"method": "r²SCAN", "program": "dft", "energy_above_hull_meV_per_atom": 0, "magnetic_order": "none"}, "notes_on_the_results": {"notes": ["Of the sites that DFT relaxed, the cheapest is O3.", "Relaxing moves the nearest atoms: 2 Al by between 0.09 Å inwards and 0.23 Å outwards.", "The crystal's gap in r²SCAN is 4.34 eV, and the vacancy leaves 2.0 electrons in it, about 1.8 eV above the valence band.", "A learned potential (PET-OMat) gave DFT its first guesses, and found no other low minimum by pushing the atoms around this vacancy. Also relaxed: O1, 0.52 eV higher (its largest move is Al's 0.15 Å and its highest filled level lies about 0.9 eV above the valence band); O2, 0.83 eV higher (its largest move is O's 0.04 Å and its highest filled level lies about 2.5 eV above the valence band)."]}, "run_times": {"this_property": ["The learned potential PET-OMat, relaxations of a supercell with a vacancy (89 atoms, 3 defect positions): 35 s on 16 vCPUs (Intel Xeon).", "r²SCAN relaxation in a fixed cell, 4 runs (8 k-points): from 1.7 min (89 atoms, 6 steps) to 2.8 min (89 atoms, 7 steps) on 16 vCPUs, summing to 8.7 min.", "r²SCAN single point, 10 runs (89 atoms): from 21 s (8 k-points) to 3.0 min (8 k-points, spin-polarised) on 16 vCPUs, summing to 15 min.", "r²SCAN single point, 2 runs (18 atoms): 9 s (40 k-points) and 12 s (80 k-points) on 4 vCPUs (Intel Xeon).", "Together these used 6.5 vCPU-hours.", "Its runs, timed or not, include those on the perfect crystal, but not any shared ones behind its element's energy."]}}